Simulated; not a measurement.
{"formula": "Ba3Pd3Zn8", "space_group": "Immm", "property": "optical response and colour of a metal", "method": {"name": "r²SCAN", "program": "dft", "known_error": "In our tests on 21 metals, its reflectance near 633 nm missed the measured one by 4 percentage points in the median, but by 19 to 28 in copper, TiN and AuAl₂, and in an earlier test by 38 in VN."}, "notes": ["The spectrum is that of independent particles, without local fields or spin–orbit coupling. The free electrons' damping isn't calculated, but taken as 0.1 eV. The transitions between bands are smeared by 0.1 eV, and their lifetimes, which would smooth peaks and dips, are left out.", "A reflectance is a flat surface's at normal incidence, and the colour is that of its mirror reflection in daylight. They and ε are means over polarisations. The film is free-standing and has that mean ε, and the sunlight is AM1.5G. The sphere is far smaller than the wavelength, and a value for a range is a mean over photon energy.", "The lowest plasmon is taken as the first energy at which ε₁ rises through zero with an ε₂ under 2, or under 5 if that zero is sharp. The strongest peak of energy loss can lie far higher. Over 8 eV ε₁ often grazes zero, so the plasmon can be many eV wide, and another zero could have counted. Its energy hasn't been tested against measurement."], "values": {"unscreened_plasma_energy_of_free_electrons_eV": 3.66, "least_unscreened_plasma_energy_over_polarisations_eV": 2.88, "polarisation_of_plasmon_and_onset": "along c", "lowest_plasmon_eV": 9.71, "interband_onset_eV": null, "reflectance_percent": {"450 nm": 49, "550 nm": 53, "633 nm": 60, "650 nm": 62}, "permittivity_at_633_nm": {"ε1": -7.0, "ε2": 11}, "interband_ε2": {"0.5 eV": 80, "0.75 eV": 49, "1 eV": 31, "1.25 eV": 20, "1.5 eV": 20, "2 eV": 11, "3 eV": 8.8, "5 eV": 3.7}, "plasmonic_quality_−ε1/ε2_at_633_nm": 0.63, "colour_CIELAB": {"L*": 78, "a*": 3, "b*": 4, "C*": 5}, "sunlight_absorbed_by_an_opaque_piece_percent": 37, "daylight_through_a_10_nm_film_percent": 37, "width_of_hyperbolic_range_eV": 0.0, "absorption_of_a_small_sphere_in_water_um2_per_um3": {"400 to 700 nm": 25, "700 to 1350 nm": 6.1}, "mean_interband_ε2_from_800_to_2500_nm": 36}, "structure": {"cell": {"a": 4.435, "b": 10.925, "c": 12.755}, "sites": [["Ba", "2a", 0, 0, 0], ["Ba", "4i", 0, 0, 0.3175], ["Pd", "2d", 0.5, 0, 0.5], ["Pd", "4h", 0, 0.2214, 0.5], ["Zn", "8l", 0, 0.287, 0.106], ["Zn", "8l", 0, 0.3044, 0.3112]], "relaxed_in": "r²SCAN", "starting_structure": "a calculated one from the Alexandria database"}, "ground_state": {"method": "r²SCAN", "program": "dft", "energy_above_hull_meV_per_atom": 64, "magnetic_order": "none"}, "notes_on_the_results": {"notes": ["The free electrons' plasma energy is 3.66 eV (3.5 along a, 2.9 along b and 4.5 along c). The plasmon is given for light polarised along c, where the crystal conducts best. With the transitions between bands, the lowest plasmon lies at 9.71 eV, where that polarisation's ε₁ rises through zero and ε₂, with the free electrons' part, is 1.2.", "For light polarised along c, the ε₂ of the transitions between bands is already over 1 at 0.3 eV, the lowest energy that is looked at, so no onset is given. A clear window, in which it stays under 1 just above the plasmon, is looked for only where the plasmon lies under 5 eV.", "At 633 nm, by axis, ε is −11 + 16i along a, −1.7 + 9.5i along b and −8.8 + 8.0i along c. Depending on the polarisation, it reflects 66% along a, 46% along b and 68% along c, a contrast of 22 points.", "The absorption of a small sphere of it in water has no strong, clear peak between 0.5 and 5 eV, but rises to 114 μm² per μm³ by 5 eV. The sphere's plasmon needs ε₁ near −3.5 and a small ε₂.", "From 5.21 eV to 5.79 eV, ε₁ is negative for one polarisation and positive for another, and that is the widest of several such stretches. But to count as hyperbolic it has to be larger in size than ε₂ in both, and no such range is 0.05 eV wide. Within that stretch it comes nearest at 5.52 eV, where ε is −1.1 + 3.1i along a, 0.71 + 4.1i along b and −1.6 + 3.1i along c."]}, "run_times": {"this_property": ["r²SCAN single point with independent-particle optics (14 atoms, 192 k-points, 210 bands, k·p interpolation between the k-points): 2.5 min on 4 vCPUs (AMD EPYC)."]}}